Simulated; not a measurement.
{"formula": "Mo2Zn9Al3", "space_group": "P-3m1", "property": "optical response and colour of a metal", "method": {"name": "r²SCAN", "program": "dft", "known_error": "In our tests on 21 metals, its reflectance near 633 nm missed the measured one by 4 percentage points in the median, but by 19 to 28 in copper, TiN and AuAl₂, and in an earlier test by 38 in VN."}, "notes": ["The spectrum is that of independent particles, without local fields or spin–orbit coupling. The free electrons' damping isn't calculated, but taken as 0.1 eV. The transitions between bands are smeared by 0.1 eV, and their lifetimes, which would smooth peaks and dips, are left out.", "A reflectance is a flat surface's at normal incidence, and the colour is that of its mirror reflection in daylight. They and ε are means over polarisations. The film is free-standing and has that mean ε, and the sunlight is AM1.5G. The sphere is far smaller than the wavelength, and a value for a range is a mean over photon energy.", "The lowest plasmon is taken as the first energy at which ε₁ rises through zero with an ε₂ under 2, or under 5 if that zero is sharp. The strongest peak of energy loss can lie far higher. Over 8 eV ε₁ often grazes zero, so the plasmon can be many eV wide, and another zero could have counted. Its energy hasn't been tested against measurement."], "structure": {"cell": {"a": 5.428, "c": 8.695}, "sites": [["Mo", "2d", "1/3", "2/3", 0.2591], ["Zn", "3e", 0.5, 0, 0], ["Zn", "6i", 0.1606, 0.8394, 0.7569], ["Al", "3f", 0.5, 0, 0.5]], "relaxed_in": "r²SCAN", "starting_structure": "a calculated one, made by putting other elements into a structure from the Materials Project or the Crystallography Open Database and relaxing it with the learned potential PET-OMat"}, "values": {"unscreened_plasma_energy_of_free_electrons_eV": 3.84, "least_unscreened_plasma_energy_over_polarisations_eV": 3.76, "polarisation_of_plasmon_and_onset": "none, as they are those of the mean ε", "lowest_plasmon_eV": 14.6, "interband_onset_eV": null, "reflectance_percent": {"450 nm": 50, "550 nm": 42, "633 nm": 40, "650 nm": 40}, "permittivity_at_633_nm": {"ε1": 11, "ε2": 12}, "interband_ε2": {"0.5 eV": 38, "0.75 eV": 13, "1 eV": 8.8, "1.25 eV": 10, "1.5 eV": 9.0, "2 eV": 12, "3 eV": 21, "5 eV": 9.9}, "colour_CIELAB": {"L*": 71, "a*": 0, "b*": -8, "C*": 8}, "sunlight_absorbed_by_an_opaque_piece_percent": 53, "daylight_through_a_10_nm_film_percent": 30, "width_of_hyperbolic_range_eV": 0.0, "absorption_of_a_small_sphere_in_water_um2_per_um3": {"400 to 700 nm": 8.0, "700 to 1350 nm": 7.7}, "mean_interband_ε2_from_800_to_2500_nm": 13}, "ground_state": {"method": "r²SCAN", "program": "dft", "energy_above_hull_meV_per_atom": 31, "magnetic_order": "none"}, "notes_on_the_results": {"notes": ["The free electrons' plasma energy is 3.84 eV (3.8 across c and 4.0 along c). The mean ε₁ first rises through zero at 1.08 eV, but with an ε₂ of 10 that is too damped to count as a plasmon. The lowest zero that is sharp, or has little loss, is the plasmon at 14.60 eV.", "Up to 8 eV, the mean ε₂ of the transitions between bands has a local peak of 24 at 3.3 eV. It is already over 1 at 0.3 eV, the lowest energy that is looked at, so no onset is given. A clear window, in which it stays under 1 just above the plasmon, is looked for only where the plasmon lies under 5 eV.", "At 633 nm, depending on the polarisation, it reflects 38% across c and 43% along c, a contrast of 5 points.", "Between 0.5 and 5 eV, a small sphere of it in water absorbs with its most prominent peak at 1.00 eV, where its cross-section for each volume is 11 μm² per μm³ and ε is −1.1 + 6.9i for the polarisation that absorbs most. By 5 eV that cross-section has risen further, to 45. The sphere's plasmon needs ε₁ near −3.5 and a small ε₂.", "From 1.03 eV to 1.11 eV, ε₁ is negative for one polarisation and positive for another. But to count as hyperbolic it has to be larger in size than ε₂ in both, and no such range is 0.05 eV wide. Within that stretch it comes nearest at 1.05 eV, where ε is −2.6 + 12i across c and 1.5 + 7.3i along c."]}, "run_times": {"this_property": ["r²SCAN single point with independent-particle optics (14 atoms, 320 k-points, 153 bands, k·p interpolation between the k-points): 75 s on 4 vCPUs (AMD EPYC)."]}}